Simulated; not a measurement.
{"material": "amorphous Ge₁₈As₁₁Te₅₃Se₁₈", "family": "selector and phase-change alloys", "design": {"base": "Te", "second": "Ge", "second_percent": 18, "third": "As", "third_percent": 11, "fourth": "Se", "fourth_percent": 18}, "nominal_atomic_percent": {"As": 11.0, "Ge": 18.0, "Se": 18.0, "Te": 53.0}, "method": "One cell of this glass, which learned potentials quenched from the melt and DFT then relaxed. One cell's values scatter about the glass's. The melts were cooled under a load, which was chosen to bring six trial glasses near their measured densities. So fast a quench leaves more disorder than a real glass has, and the composition may really crystallise or unmix. VASP then calculated the cells in r²SCAN+rVV10 at one k-point, without spin. A cell counts as relaxed if no force is over 0.15 eV/Å. A learned potential proposes how the ions follow a strain or a field, and directions in which it slides are pinned. That can leave one cell's modulus a fifth too high. The moduli are Voigt's averages, an upper bound. Neighbours are counted within 0.4 Å of the sum of their covalent radii but not across four-membered rings, and their means are over the atoms. The mean bond length averages each kind of bond's median. The formation energy is from the elements' crystals and molecules, whose runs had their own cutoff and k-meshes, with no correction. The electrons' responses are plain r²SCAN's. The spectrum is of independent electrons on a finer mesh, with the empty bands raised by HSE06's shift. Tauc's line is fitted where α is 100,000 to 400,000 per cm. The index is at 1550 nm, from that spectrum alone. The index leaves out the defects' absorption, below the Tauc gap or under 0.25 eV in r²SCAN. A nearly gapless cell's index can be a fifth from the others'.", "check_against_measurements": {"summary": "Against measurements on chalcogenide films and glasses, this method's mean error, and its root-mean-square error in a change, were: density 3% low and 4% (32 cases, and 1 with no value); Young's modulus 14% low and 20% (32 cases); index 7% high and 11% (18 cases); dielectric constant κ 4% high and 24% (8 cases, and 2 with no value); Tauc gap 22% low and 29% (27 cases). Over amorphous materials of all sorts, they were 1% high and 2% for 50 bond lengths, and 1% high and 13% for 53 coordination numbers. Between like materials the Tauc gap did no better than predicting no change. There were too few cases to judge dielectric constant κ. No formation energy or thermal conductivity was compared.", "properties": {"density": {"bar": "met", "least_change_taken_as_resolved": "10%"}, "Young's modulus": {"bar": "missed, with an error in a change of 20%, against a bar of 13% and 44% for predicting no change", "least_change_taken_as_resolved": "22%"}, "refractive index": {"bar": "missed, with an error in a change of 11%, against a bar of 3.5% and 22% for predicting no change", "least_change_taken_as_resolved": "13%"}, "mean bond length": {"bar": "missed, with an error in a change of 2.7% among films, against a bar of 2% and 22% for predicting no change", "least_change_taken_as_resolved": "4%"}, "mean coordination number": {"bar": "missed, with an error in a change of 13% (15% among films), against a bar of 10% and 69% for predicting no change", "least_change_taken_as_resolved": "17%"}}, "failed": {"Tauc gap, between like materials": "an error in a change of 29%, against a bar of 9% and 24% for predicting no change"}}, "atoms_in_the_cell": {"As": 12, "Ge": 18, "Se": 18, "Te": 54}, "density_g_per_cm3": 5.166, "youngs_modulus_gpa": 20.202, "mean_coordination": 2.49, "mean_bond_length_angstrom": 2.598, "formation_energy_ev_per_atom": 0.024, "static_dielectric_constant": 24.959, "refractive_index": 3.887, "tauc_gap_ev": 0.771, "bulk_modulus_gpa": 15.866, "shear_modulus_gpa": 7.844, "electronic_dielectric_constant": 13.115, "hse06_gap_between_levels_at_gamma_ev": 0.962, "failures": [], "structure_from_the_learned_potential": {"cubic_cell_side_angstrom": 14.88, "positions_angstrom": {"As": [[0.462, 4.557, 10.597], [9.578, 2.743, 2.583], [13.092, 1.115, 12.16], [4.971, 6.875, 14.758], [3.782, 13.894, 6.011], [11.808, 7.004, 10.584], [2.668, 2.02, 8.834], [2.595, 4.443, 9.409], [10.727, 3.613, 7.847], [3.759, 11.364, 13.627], [10.951, 1.175, 8.448], [4.855, 10.259, 11.677]], "Ge": [[1.53, 2.08, 0.101], [9.637, 13.84, 14.57], [8.418, 9.616, 6.492], [7.105, 1.166, 13.657], [8.725, 10.559, 10.136], [6.805, 14.352, 2.306], [5.944, 7.321, 5.351], [1.317, 7.809, 7.864], [6.199, 0.284, 8.089], [14.326, 8.471, 4.466], [13.063, 12.912, 8.101], [4.702, 2.179, 1.158], [12.324, 12.419, 12.482], [0.873, 13.398, 13.166], [2.409, 6.116, 4.992], [13.667, 5.339, 3.634], [1.393, 14.412, 6.54], [8.133, 2.661, 5.755]], "Se": [[3.776, 4.108, 12.829], [14.541, 11.795, 11.91], [0.967, 13.019, 0.627], [10.346, 2.915, 4.866], [3.036, 13.213, 12.248], [0.575, 0.763, 12.433], [6.086, 9.592, 6.035], [4.654, 13.361, 8.196], [3.167, 11.595, 5.773], [12.244, 13.947, 14.284], [1.693, 8.604, 5.669], [0.595, 6.681, 2.921], [3.573, 0.947, 14.371], [5.219, 1.033, 3.198], [9.426, 1.023, 13.257], [1.1, 1.943, 6.945], [6.754, 2.999, 0.262], [6.046, 1.684, 11.583]], "Te": [[14.38, 9.19, 9.072], [2.876, 3.945, 1.783], [8.903, 7.578, 8.071], [12.956, 6.446, 5.856], [13.007, 3.435, 13.302], [8.134, 3.809, 8.069], [7.089, 8.535, 9.915], [11.151, 10.168, 13.176], [10.97, 11.794, 4.806], [0.335, 0.409, 1.849], [1.123, 4.193, 13.306], [8.447, 11.737, 12.474], [11.351, 13.265, 10.173], [14.326, 2.752, 3.743], [12.023, 2.413, 1.736], [3.034, 8.459, 0.861], [9.376, 0.085, 2.422], [0.642, 5.243, 7.654], [7.049, 8.451, 14.513], [9.422, 6.327, 11.623], [4.979, 10.792, 2.265], [8.547, 6.643, 1.042], [0.621, 13.426, 8.845], [0.875, 7.029, 11.449], [6.128, 12.495, 11.043], [13.63, 10.242, 1.489], [4.475, 6.806, 3.286], [9.844, 9.239, 4.319], [14.77, 13.579, 4.601], [11.372, 3.886, 10.455], [11.967, 12.311, 2.218], [4.676, 5.876, 7.084], [11.495, 8.44, 1.428], [8.22, 6.173, 4.695], [11.279, 9.703, 10.381], [8.818, 11.834, 7.835], [11.98, 5.421, 1.633], [2.509, 11.792, 3.333], [3.696, 8.126, 8.861], [6.316, 13.733, 14.69], [6.606, 3.954, 4.057], [4.483, 6.483, 12.243], [12.211, 14.772, 6.419], [2.315, 2.988, 4.47], [9.675, 4.911, 13.951], [2.828, 10.578, 10.072], [7.903, 0.073, 6.114], [7.801, 0.456, 10.149], [13.272, 2.013, 9.472], [6.675, 12.274, 3.832], [12.93, 10.498, 6.967], [4.889, 2.439, 7.492], [1.713, 9.709, 13.666], [13.284, 7.18, 12.731]]}}, "structure_relaxed_by_dft": {"cubic_cell_side_angstrom": 15.009, "positions_angstrom": {"As": [[0.492, 4.541, 10.789], [9.635, 2.648, 2.705], [13.276, 1.054, 12.185], [5.049, 6.926, 14.844], [3.704, 14.02, 6.082], [11.784, 7.002, 10.799], [2.656, 2.123, 8.918], [2.567, 4.567, 9.49], [10.864, 3.737, 7.986], [3.722, 11.428, 13.704], [11.116, 1.286, 8.622], [4.747, 10.227, 11.777]], "Ge": [[1.682, 2.179, 0.227], [9.781, 13.991, 14.676], [8.647, 9.734, 6.432], [7.19, 1.156, 13.788], [8.773, 10.63, 10.208], [6.899, 14.387, 2.288], [6.016, 7.357, 5.379], [1.269, 7.947, 7.889], [6.086, 0.311, 8.174], [14.424, 8.52, 4.357], [13.17, 13.126, 8.208], [4.81, 2.112, 1.207], [12.437, 12.609, 12.567], [0.885, 13.539, 13.206], [2.46, 6.241, 5.073], [13.905, 5.358, 3.573], [1.322, 14.527, 6.637], [8.207, 2.679, 5.969]], "Se": [[3.777, 4.145, 13.054], [14.637, 11.912, 12.004], [1.018, 13.232, 0.541], [10.417, 2.794, 5.005], [3.041, 13.292, 12.293], [0.648, 0.788, 12.507], [6.268, 9.59, 6.158], [4.524, 13.53, 8.302], [3.17, 11.701, 5.773], [12.387, 14.213, 14.33], [1.627, 8.7, 5.659], [0.554, 6.817, 2.744], [3.611, 0.914, 14.552], [5.263, 0.884, 3.204], [9.518, 1.07, 13.417], [1.103, 1.966, 6.998], [6.822, 2.983, 0.276], [6.086, 1.7, 11.746]], "Te": [[14.4, 9.229, 9.157], [3.041, 3.95, 1.857], [9.455, 7.792, 8.05], [13.182, 6.428, 5.826], [13.06, 3.34, 13.407], [8.274, 3.924, 8.247], [7.459, 8.365, 9.826], [11.211, 10.4, 13.286], [11.221, 11.805, 4.656], [0.295, 0.485, 1.699], [1.083, 4.212, 13.508], [8.373, 11.777, 12.523], [11.452, 13.466, 10.275], [14.61, 2.779, 3.796], [12.047, 2.438, 1.774], [3.092, 8.503, 0.807], [9.486, 15.002, 2.458], [0.59, 5.358, 7.733], [7.176, 8.472, 14.611], [9.408, 6.408, 11.912], [5.016, 10.924, 2.249], [8.646, 6.696, 1.053], [0.574, 13.699, 9.022], [0.743, 7.064, 11.562], [6.071, 12.381, 11.033], [13.818, 10.369, 1.429], [4.471, 7.032, 3.329], [10.066, 9.269, 4.223], [14.815, 13.723, 4.718], [11.47, 3.956, 10.65], [12.073, 12.419, 2.09], [4.609, 5.94, 7.033], [11.722, 8.515, 1.457], [8.278, 6.162, 4.775], [11.317, 9.791, 10.575], [8.903, 11.92, 7.888], [12.088, 5.351, 1.689], [2.565, 11.962, 3.331], [3.642, 8.347, 8.86], [6.344, 13.857, 14.789], [6.735, 3.932, 4.193], [4.441, 6.501, 12.344], [12.295, 15.004, 6.541], [2.348, 2.922, 4.568], [9.7, 4.843, 14.168], [2.759, 10.708, 10.145], [7.857, 0.105, 6.248], [7.697, 0.384, 10.226], [13.435, 2.191, 9.603], [6.829, 12.292, 3.782], [13.146, 10.696, 7.071], [4.866, 2.536, 7.573], [1.685, 9.752, 13.788], [13.317, 7.158, 12.906]]}}, "run_times": ["melt and quench on a learned NEP in LAMMPS, and an anneal on PET-MAD-S 1.6, 6 runs (98 to 102 atoms): 779 to 1,312 s each on 4 vCPUs (AMD EPYC).", "r²SCAN+rVV10 relaxation in VASP, 6 runs (98 to 102 atoms): 653 to 2,266 s each on 16 vCPUs (AMD EPYC, Intel Xeon).", "r²SCAN response to a field in VASP, with no result, 2 runs: 5,026 to 12,415 s each on 16 vCPUs (AMD EPYC, Intel Xeon).", "r²SCAN+rVV10 elastic constants in VASP, 6 runs (98 to 102 atoms): 843 to 1,527 s each on 16 vCPUs (AMD EPYC, Intel Xeon).", "HSE06 levels in VASP, 4 runs (98 to 102 atoms): 166 to 310 s each on 16 vCPUs (AMD EPYC, Intel Xeon).", "r²SCAN optical spectrum in VASP, 4 runs (98 to 102 atoms): 466 to 955 s each on 16 vCPUs (AMD EPYC, Intel Xeon).", "r²SCAN response to a field in VASP, 2 runs (98 to 102 atoms): 1,123 to 3,655 s each on 16 vCPUs (AMD EPYC, Intel Xeon).", "r²SCAN+rVV10 force constants in VASP, 2 runs (98 to 102 atoms): 541 to 807 s each on 16 vCPUs (AMD EPYC, Intel Xeon)."]}